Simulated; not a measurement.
{"series": "on bare monoclinic WO₃(001): HfL₄ dissociates at its bond to L", "what_changes": "the ligand L", "about": "These values are gathered from the members' own records, and the series may have further members that aren't given here. A pair of members is compared in the methods that have both. The methods disagree on it if two put it in opposite orders, each by more than any stated margin, and it's otherwise too close to tell if one is within that margin. Signs are counted likewise. A percentage is null where the mean size is within the margin. Agreement between methods doesn't show that they're right.", "quantities": [{"quantity": "the adsorption energy, in eV", "methods_and_checks": ["Plane-wave PAW DFT on slabs in the DFT code, with no zero-point terms. A learned potential proposed the structures, r²SCAN+rVV10 converged them, and any other method is a single point on those. This sort of step missed our check against measurements. Against 2 measured activation energies of water's and methanol's sticking on Si(001), with zero-point terms added, r²SCAN+rVV10 was off by 0.45 eV on average (123% of their mean size), and too low in each. On the same structures the error was 0.27 eV (74%) in HSE06-D3(BJ), 0.33 eV (92%) in rev-vdW-DF2, 0.15 eV (40%) in RPBE. An apparent activation energy of sticking is only a rough measure of the saddle's energy from the gas. No precursor was checked. RPBE has no dispersion term, so can put a state that dispersion binds, as it does a large adsorbed molecule, far too high. The methods' agreement is therefore also counted without it."], "members": [{"member": "Cl", "note": "Its own record lists a doubt.", "r²SCAN+rVV10": -1.56, "HSE06-D3(BJ)": -1.5, "rev-vdW-DF2": -1.22, "RPBE": 0.24, "ωB97M-V": -1.53}, {"member": "NMe₂", "note": "Its own record lists a doubt. In its adsorbed state the surface is already a radical, so the gas has begun to react. The program warned of one of its states in HSE06-D3(BJ).", "r²SCAN+rVV10": -2.4, "HSE06-D3(BJ)": -1.24, "rev-vdW-DF2": -1.76, "RPBE": 2.0}], "agreement": {"margin": 0.03, "all methods but RPBE": {"on_each_member's_sign": {"agree": 2, "disagree": 0}, "on_each_pair's_order": {"agree": 0, "disagree": 1}}, "all methods": {"on_each_member's_sign": {"agree": 0, "disagree": 2}, "on_each_pair's_order": {"agree": 0, "disagree": 1}}, "HSE06-D3(BJ) against r²SCAN+rVV10": {"on_each_member's_sign": {"agree": 2, "disagree": 0}, "on_each_pair's_order": {"agree": 0, "disagree": 1}, "mean_difference": 0.61, "mean_absolute_difference_as_percent_of_the_mean_size": 30.8, "mean_absolute_difference_in_changes_between_members_as_percent_of_their_mean_size": 131.0}, "rev-vdW-DF2 against r²SCAN+rVV10": {"on_each_member's_sign": {"agree": 2, "disagree": 0}, "on_each_pair's_order": {"agree": 1, "disagree": 0}, "mean_difference": 0.49, "mean_absolute_difference_as_percent_of_the_mean_size": 24.7, "mean_absolute_difference_in_changes_between_members_as_percent_of_their_mean_size": 35.7}, "RPBE against r²SCAN+rVV10": {"on_each_member's_sign": {"agree": 0, "disagree": 2}, "on_each_pair's_order": {"agree": 0, "disagree": 1}, "mean_difference": 3.1, "mean_absolute_difference_as_percent_of_the_mean_size": 156.6, "mean_absolute_difference_in_changes_between_members_as_percent_of_their_mean_size": 309.5}}}, {"quantity": "the reaction energy, in eV", "methods_and_checks": ["Plane-wave PAW DFT on slabs in the DFT code, with no zero-point terms. A learned potential proposed the structures, r²SCAN+rVV10 converged them, and any other method is a single point on those. This sort of step missed our check against measurements. Against 2 measured activation energies of water's and methanol's sticking on Si(001), with zero-point terms added, r²SCAN+rVV10 was off by 0.45 eV on average (123% of their mean size), and too low in each. On the same structures the error was 0.27 eV (74%) in HSE06-D3(BJ), 0.33 eV (92%) in rev-vdW-DF2, 0.15 eV (40%) in RPBE. An apparent activation energy of sticking is only a rough measure of the saddle's energy from the gas. No precursor was checked. RPBE has no dispersion term, so can put a state that dispersion binds, as it does a large adsorbed molecule, far too high. The methods' agreement is therefore also counted without it."], "members": [{"member": "Cl", "note": "Its own record lists a doubt.", "r²SCAN+rVV10": -1.23, "HSE06-D3(BJ)": -0.87, "rev-vdW-DF2": -0.8, "RPBE": 1.21, "ωB97M-V": -1.27}, {"member": "NMe₂", "note": "Its own record lists a doubt.", "r²SCAN+rVV10": -3.57, "HSE06-D3(BJ)": -2.34, "rev-vdW-DF2": -2.65, "RPBE": 2.14}], "agreement": {"margin": 0.03, "all methods but RPBE": {"on_each_member's_sign": {"agree": 2, "disagree": 0}, "on_each_pair's_order": {"agree": 1, "disagree": 0}}, "all methods": {"on_each_member's_sign": {"agree": 0, "disagree": 2}, "on_each_pair's_order": {"agree": 0, "disagree": 1}}, "HSE06-D3(BJ) against r²SCAN+rVV10": {"on_each_member's_sign": {"agree": 2, "disagree": 0}, "on_each_pair's_order": {"agree": 1, "disagree": 0}, "mean_difference": 0.795, "mean_absolute_difference_as_percent_of_the_mean_size": 33.1, "mean_absolute_difference_in_changes_between_members_as_percent_of_their_mean_size": 37.2}, "rev-vdW-DF2 against r²SCAN+rVV10": {"on_each_member's_sign": {"agree": 2, "disagree": 0}, "on_each_pair's_order": {"agree": 1, "disagree": 0}, "mean_difference": 0.675, "mean_absolute_difference_as_percent_of_the_mean_size": 28.1, "mean_absolute_difference_in_changes_between_members_as_percent_of_their_mean_size": 20.9}, "RPBE against r²SCAN+rVV10": {"on_each_member's_sign": {"agree": 0, "disagree": 2}, "on_each_pair's_order": {"agree": 0, "disagree": 1}, "mean_difference": 4.08, "mean_absolute_difference_as_percent_of_the_mean_size": 169.8, "mean_absolute_difference_in_changes_between_members_as_percent_of_their_mean_size": 139.7}}}]}